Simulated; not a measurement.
{"material": "amorphous SiO₂/largely crystalline HfO₂ with an oxide layer of 75% Al and 25% La", "family": "dipole layers between amorphous silica and largely crystalline hafnia", "design": {"dopant": "Al", "codopant": "La", "share": 25}, "added_cations_1e14_per_cm2": {"Al": 5.44, "La": 1.81}, "method": "Learned potentials made this structure. NEP89 quenched the two films, and PET-MAD relaxed them, and then, with every mass set to 25 u, melted the middle of the stack at 5000 K, held it at 3200 K for 4.5 ps, cooled it to 1400 K in 9 ps and then to 100 K, and relaxed it. r²SCAN at 500 eV (PAW, Γ point, dipole correction) then relaxed it for up to 12 steps, towards 0.12 eV/Å. Atoms tagged 0 stayed where the potentials put them, and those tagged 2 moved as one body. The undoped stacks' and crystalline oxides' values were calculated beforehand in the DFT code, with the same PAW files. A threshold shift is the vacuum step of a blank, which is the same stack with a layer of HfO₂, less this stack's.", "check_against_measurements": "This method missed its check: for six elements, differences between mean shifts were 0.32 V off, where 0.25 was allowed and predicting no change gives 0.44. That supports a large change's direction, and not its size. The other quantities are unchecked. Measured with Al alone, in other stacks: +40 mV for each 10¹⁴/cm² (Suarez-Segovia et al., IEEE Electron Device Letters), and +0.12 V for 0.56 nm of its oxide (Zheng et al., IEEE Transactions on Electron Devices, 2022).", "limits": "There is no silicon channel, gate metal or fixed charge, and the layer was put at the interface by hand. The potentials have no explicit long-range electrostatics. PET-MAD's energies favour large dipoles more than r²SCAN's do, so it probably exaggerates differences between layers. The slab's free faces can set its gap. The melt's height is fixed by an assumed volume for each oxide, which the added thickness mostly repeats.", "note": "This is one small glass. Its step scatters from glass to glass by 0.6 to 1.2 V, depending on the layer, so only the mean of many is a prediction. A state's shares are as the DFT code divides it among the atoms, and another division would give other shares.", "zero_of_the_shifts": "The blank only adds HfO₂ to HfO₂, which should shift nothing, yet its vacuum step lies 0.26 ± 0.05 V from that of the stack with no layer, for an unknown cause. So the zero of these shifts is unsure by about that much, and those from the blank were mostly more negative than the measured ones. This layer's mean shift is negative from the blank and positive from the stack with no layer, so the calculation doesn't show which way it moves a threshold.", "threshold_shift_of_all_cells_V": {"mean": -0.22, "standard_error": 0.081, "cells": 126, "mean_from_the_stack_with_no_layer": 0.052}, "r2SCAN": {"vacuum_step_hafnia_less_silica_eV": -1.813, "slab_gap_eV": 3.693, "highest_filled_state_shares": {"Si": 0.0, "O": 0.93, "Hf": 0.01, "La": 0.04, "Al": 0.02}, "lowest_empty_state_shares": {"Si": 0.0, "O": 0.4, "Hf": 0.6, "La": 0.0, "Al": 0.0}, "threshold_shift_V": -0.053, "largest_force_left_eV_per_angstrom": 0.109, "dopants": {"Al": {"effective_coordination_number": 4.09, "oxygen_bond_angstrom": 1.77, "share_of_its_oxygens_on_Si": 0.42, "share_of_its_oxygens_on_Hf": 0.42}, "La": {"effective_coordination_number": 4.59, "oxygen_bond_angstrom": 2.357, "share_of_its_oxygens_on_Si": 0.18, "share_of_its_oxygens_on_Hf": 0.73}}, "Si_O_Si_bridges": 42, "oxygens_on_one_Si": 12, "O_O_bonds": 0}, "structure_from_the_learned_potentials": {"cell_angstrom": [10.5, 10.5, 29.0], "elements": "Si O O O O Si O Si O O O O O O O O Si O O O O Si Si O Si Si Si Si O O O O O O O O O Si O O O Si Si O O O Si O Si Si Si Si O O Si O O O O O O O Si Si O O Si Si O Si O O O O O O O Hf O O O O O O Hf Hf Hf Hf Hf Hf Hf O O Hf Hf Hf Hf Hf Hf Hf Hf Hf Hf O O O O O Hf O O O Hf O O Hf O O O O O O O O O O O O O Hf O O Hf O O O O O Hf O O O O O La O Al Al Al O O Al Al O O La O O O O O O O Al", "tags": "00000110011001011111111110001000100000011011111001110100100101001111111022111212111212111222212111111221221221112122111222122212221122221112211211111111111111111111", "positions_angstrom": [[9.438, 1.567, 7.442], [3.667, 6.087, 7.601], [10.252, 8.343, 5.821], [7.912, 2.169, 7.594], [0.241, 3.894, 8.723], [1.99, 7.847, 13.209], [0.165, 2.152, 19.144], [0.986, 3.529, 7.349], [6.335, 0.138, 7.356], [3.671, 8.898, 18.124], [5.634, 2.508, 14.151], [3.45, 8.221, 9.124], [4.907, 9.695, 5.464], [1.365, 2.082, 10.808], [9.073, 8.654, 8.32], [2.644, 3.874, 12.176], [1.38, 4.87, 12.332], [4.694, 9.603, 13.573], [0.816, 5.307, 10.85], [9.536, 9.898, 15.376], [2.962, 8.495, 12.094], [6.285, 6.928, 10.782], [8.124, 3.194, 16.604], [1.913, 6.275, 12.951], [10.153, 4.944, 9.799], [6.342, 1.71, 7.711], [2.511, 9.424, 8.534], [1.383, 8.343, 6.024], [8.576, 9.194, 12.717], [2.467, 2.821, 7.472], [5.47, 8.047, 7.404], [5.261, 2.635, 6.895], [6.386, 1.379, 11.842], [9.355, 0.16, 6.661], [1.267, 4.969, 6.675], [10.402, 2.577, 6.586], [9.43, 6.233, 9.061], [3.481, 10.419, 5.876], [10.253, 1.352, 8.836], [1.764, 10.283, 9.638], [5.345, 6.465, 9.558], [2.72, 5.62, 6.354], [6.866, 2.123, 13.194], [8.944, 4.302, 10.681], [5.927, 1.641, 9.284], [4.784, 10.12, 10.882], [2.674, 2.306, 11.768], [7.583, 8.795, 6.076], [6.082, 9.27, 6.541], [5.278, 1.184, 10.696], [4.485, 9.066, 12.092], [9.017, 7.687, 9.583], [2.229, 6.995, 5.591], [10.258, 0.099, 11.266], [9.071, 9.065, 6.732], [2.196, 9.582, 5.306], [2.29, 8.092, 14.802], [1.453, 8.596, 7.63], [3.56, 4.339, 5.688], [7.519, 7.754, 10.175], [3.37, 10.364, 7.516], [0.57, 8.698, 13.118], [4.518, 7.212, 8.413], [3.714, 2.834, 6.375], [7.53, 3.524, 12.755], [8.739, 5.724, 13.148], [9.97, 9.162, 11.964], [8.121, 4.771, 11.977], [2.706, 1.255, 12.979], [0.621, 0.839, 10.117], [3.994, 2.131, 10.854], [3.457, 1.497, 5.445], [0.251, 9.845, 21.668], [3.756, 2.071, 21.876], [2.963, 2.708, 15.44], [4.392, 0.571, 15.747], [1.341, 5.888, 19.164], [7.254, 0.599, 23.256], [2.224, 0.651, 19.434], [7.25, 9.845, 21.669], [5.738, 3.31, 20.01], [5.787, 0.541, 19.251], [2.135, 3.568, 20.05], [5.502, 7.006, 23.687], [3.913, 10.13, 19.578], [3.754, 0.597, 23.255], [7.107, 2.112, 19.068], [7.288, 9.421, 19.422], [0.273, 7.523, 19.345], [2.002, 8.436, 22.152], [9.003, 3.189, 22.172], [9.001, 4.563, 23.641], [2.004, 1.749, 23.692], [7.476, 5.197, 19.629], [5.503, 8.436, 22.152], [0.181, 0.311, 19.718], [0.842, 9.081, 15.784], [1.557, 5.841, 16.994], [3.928, 4.361, 19.325], [4.908, 2.883, 15.977], [4.905, 7.348, 18.132], [7.252, 5.856, 23.266], [3.752, 5.856, 23.266], [5.504, 5.782, 19.438], [9.002, 7.005, 23.687], [5.501, 9.81, 23.619], [5.419, 8.581, 20.032], [2.0, 4.563, 23.641], [5.504, 3.188, 22.173], [1.728, 0.284, 15.576], [8.0, 7.024, 15.688], [8.484, 0.708, 19.54], [0.252, 5.855, 23.265], [5.374, 8.046, 16.243], [3.75, 4.596, 21.687], [0.253, 0.599, 23.255], [8.688, 3.432, 20.109], [0.121, 10.237, 17.764], [1.729, 8.621, 20.087], [0.251, 4.597, 21.686], [5.502, 4.564, 23.64], [7.253, 4.598, 21.686], [9.165, 8.701, 20.009], [0.253, 2.074, 21.876], [9.005, 9.808, 23.62], [2.001, 7.005, 23.685], [8.47, 4.143, 15.368], [3.753, 7.319, 21.87], [0.252, 7.319, 21.868], [9.003, 8.435, 22.152], [0.764, 7.715, 17.38], [3.524, 5.823, 17.775], [2.004, 3.188, 22.172], [9.004, 1.748, 23.694], [7.252, 7.319, 21.869], [7.254, 2.074, 21.878], [7.805, 9.811, 17.472], [0.739, 4.119, 17.509], [0.189, 4.158, 19.499], [5.505, 1.748, 23.694], [2.004, 9.81, 23.62], [9.306, 5.966, 19.584], [6.929, 9.487, 15.097], [3.748, 9.844, 21.667], [1.801, 1.977, 17.378], [6.993, 7.64, 18.264], [7.25, 8.333, 16.515], [8.228, 10.088, 14.135], [9.146, 0.278, 16.899], [10.044, 8.085, 10.757], [3.99, 2.978, 17.945], [5.19, 9.607, 15.224], [9.794, 5.003, 14.435], [6.747, 2.252, 16.943], [5.484, 7.772, 11.904], [6.599, 5.971, 14.496], [9.228, 2.017, 16.808], [6.772, 5.605, 11.559], [7.988, 1.269, 13.937], [0.42, 5.891, 15.427], [5.431, 4.744, 15.919], [7.814, 4.101, 17.972], [0.305, 4.162, 13.283], [3.032, 1.098, 14.658]]}, "structure_after_r2SCAN": {"cell_angstrom": [10.5, 10.5, 29.0], "elements": "Si O O O O Si O Si O O O O O O O O Si O O O O Si Si O Si Si Si Si O O O O O O O O O Si O O O Si Si O O O Si O Si Si Si Si O O Si O O O O O O O Si Si O O Si Si O Si O O O O O O O Hf O O O O O O Hf Hf Hf Hf Hf Hf Hf O O Hf Hf Hf Hf Hf Hf Hf Hf Hf Hf O O O O O Hf O O O Hf O O Hf O O O O O O O O O O O O O Hf O O Hf O O O O O Hf O O O O O La O Al Al Al O O Al Al O O La O O O O O O O Al", "tags": "00000110011001011111111110001000100000011011111001110100100101001111111022111212111212111222212111111221221221112122111222122212221122221112211211111111111111111111", "positions_angstrom": [[9.438, 1.567, 7.442], [3.667, 6.087, 7.601], [10.252, 8.343, 5.821], [7.912, 2.169, 7.594], [0.241, 3.894, 8.723], [2.054, 7.979, 13.145], [-0.02, 2.958, 18.989], [0.986, 3.529, 7.349], [6.335, 0.138, 7.356], [3.49, 9.594, 18.065], [5.475, 2.972, 13.999], [3.45, 8.221, 9.124], [4.907, 9.695, 5.464], [1.382, 2.17, 10.751], [9.073, 8.654, 8.32], [2.635, 3.984, 12.143], [1.402, 5.007, 12.31], [4.744, 9.708, 13.507], [0.818, 5.373, 10.826], [9.486, 10.353, 15.274], [2.968, 8.673, 12.017], [6.262, 6.948, 10.767], [8.046, 3.731, 16.527], [2.003, 6.424, 12.845], [10.157, 4.954, 9.794], [6.342, 1.71, 7.711], [2.511, 9.424, 8.534], [1.383, 8.343, 6.024], [8.587, 9.385, 12.717], [2.467, 2.821, 7.472], [5.47, 8.047, 7.404], [5.261, 2.635, 6.895], [6.322, 1.594, 11.858], [9.355, 0.16, 6.661], [1.267, 4.969, 6.675], [10.402, 2.577, 6.586], [9.43, 6.233, 9.061], [3.481, 10.419, 5.876], [10.253, 1.352, 8.836], [1.783, 10.31, 9.636], [5.337, 6.456, 9.553], [2.72, 5.62, 6.354], [6.734, 2.394, 13.202], [8.944, 4.373, 10.704], [5.969, 1.701, 9.279], [4.826, 10.246, 10.837], [2.689, 2.432, 11.697], [7.583, 8.795, 6.076], [6.082, 9.27, 6.541], [5.277, 1.32, 10.675], [4.51, 9.193, 12.031], [9.02, 7.69, 9.582], [2.229, 6.995, 5.591], [10.299, 0.199, 11.266], [9.071, 9.065, 6.732], [2.196, 9.582, 5.306], [2.378, 8.284, 14.718], [1.453, 8.596, 7.63], [3.56, 4.339, 5.688], [7.523, 7.746, 10.18], [3.37, 10.364, 7.516], [0.597, 8.848, 13.108], [4.518, 7.212, 8.413], [3.714, 2.834, 6.375], [7.694, 3.615, 12.797], [8.73, 5.994, 13.023], [9.958, 9.276, 11.932], [8.113, 4.893, 11.981], [2.754, 1.393, 12.913], [0.664, 0.898, 10.092], [3.986, 2.265, 10.755], [3.457, 1.497, 5.445], [0.064, 10.662, 21.541], [3.568, 2.888, 21.749], [2.902, 3.05, 15.283], [4.47, 0.929, 15.576], [1.114, 6.73, 18.92], [7.067, 1.416, 23.13], [2.075, 1.452, 19.253], [7.063, 10.662, 21.542], [5.508, 3.983, 19.898], [5.642, 1.264, 19.117], [1.944, 4.394, 19.932], [5.315, 7.823, 23.56], [3.744, 10.914, 19.427], [3.566, 1.414, 23.128], [6.968, 2.88, 19.027], [7.123, 10.169, 19.337], [0.08, 8.405, 19.059], [1.815, 9.253, 22.025], [8.816, 4.006, 22.045], [8.814, 5.38, 23.514], [1.816, 2.566, 23.565], [7.338, 6.035, 19.421], [5.315, 9.253, 22.025], [0.025, 1.14, 19.642], [0.8, 9.444, 15.352], [1.471, 6.557, 16.818], [3.76, 4.996, 19.167], [4.818, 3.406, 15.852], [4.704, 8.026, 18.19], [7.064, 6.672, 23.14], [3.564, 6.673, 23.139], [5.293, 6.432, 19.392], [8.814, 7.822, 23.56], [5.314, 10.627, 23.492], [5.248, 9.34, 19.923], [1.813, 5.38, 23.514], [5.316, 4.005, 22.046], [1.719, 0.61, 15.477], [7.96, 7.31, 15.941], [8.301, 1.442, 19.441], [0.065, 6.672, 23.138], [5.305, 8.54, 16.347], [3.563, 5.413, 21.56], [0.066, 1.416, 23.128], [8.52, 4.241, 20.006], [-0.105, 10.844, 17.837], [1.508, 9.419, 19.949], [0.064, 5.414, 21.559], [5.315, 5.381, 23.514], [7.066, 5.415, 21.559], [8.962, 9.443, 19.921], [0.065, 2.891, 21.75], [8.818, 10.625, 23.493], [1.814, 7.822, 23.558], [8.444, 4.63, 15.28], [3.565, 8.136, 21.743], [0.064, 8.136, 21.742], [8.815, 9.252, 22.025], [0.636, 8.425, 17.082], [3.39, 6.491, 17.68], [1.817, 4.005, 22.045], [8.816, 2.565, 23.567], [7.065, 8.136, 21.742], [7.067, 2.89, 21.751], [7.677, 10.304, 17.352], [0.668, 4.832, 17.349], [0.03, 4.969, 19.335], [5.318, 2.565, 23.567], [1.816, 10.628, 23.494], [9.169, 6.765, 19.395], [6.923, 9.509, 14.964], [3.56, 10.661, 21.54], [1.521, 2.621, 17.136], [6.886, 8.14, 18.38], [7.191, 8.69, 16.608], [8.148, 10.326, 14.082], [9.042, 0.764, 16.77], [10.018, 8.153, 10.775], [3.79, 3.622, 17.759], [5.216, 9.926, 15.142], [9.789, 5.398, 14.354], [6.644, 2.848, 16.862], [5.478, 7.866, 11.847], [6.626, 6.56, 14.448], [9.135, 2.518, 16.671], [6.708, 5.63, 11.571], [7.656, 1.448, 14.096], [0.334, 6.496, 15.214], [5.297, 5.25, 15.661], [7.708, 4.713, 17.849], [0.335, 4.418, 13.35], [3.06, 1.419, 14.605]]}, "run_times": ["melt and quench of 2 cells with the learned potential PET-MAD, 64 runs (164 atoms): 3,128 to 5,920 s each on 4 vCPUs (AMD EPYC).", "r²SCAN relaxation, 128 runs (164 atoms): 128 to 1,549 s each on 16 vCPUs (AMD EPYC, Intel Xeon).", "HSE06 single point, 4 runs (164 atoms): 584 to 747 s each on 16 vCPUs (Intel Xeon)."]}